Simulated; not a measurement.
{"series": "A free film of ZrO2, 6 layers of cations thick, with 4 in each, at its crystal's own lattice, doped with 1 × (2 Sc for Zr and 1 O vacancy) in the cell", "what_changes": "the phase and its face", "about": "These values are gathered from the members' own records, and the series may have further members that aren't given here. A pair of members is compared in the methods that have both. The methods disagree on it if two put it in opposite orders, each by more than any stated margin, and it's otherwise too close to tell if one is within that margin. Signs are counted likewise. A percentage is null where the mean size is within the margin. Agreement between methods doesn't show that they're right.", "quantities": [{"quantity": "the segregation energy from the middle to the top layer, in eV for each atom of the first-named dopant", "methods_and_checks": ["Single points, in VASP unless another code is named, on r²SCAN+rVV10 structures that the learned potential PET-MAD searched, at 0 K with static nuclei. One-shot HSE06 is HSE06's energy and levels on r²SCAN+rVV10's orbitals, without self-consistency. Each member is in the lowest form that was found to keep its phase and its dopants' depth, and their sites in those needn't be alike. r²SCAN+rVV10's segregation energies, against 4 estimated from annealed surfaces (Y in ZrO2 and Al2O3, Ca in MgO and Mg in Al2O3): 143% off on average (our mark is 50%), and 3 are too large in size; 4 of 4 have the right sign. This missed our marks. Their trends across dopants, and the solution energies, are unchecked. A search with twice the effort, from another seed, found a lower form, by over 0.05 eV a cell, in 3 of 35 of the dopants' depths that keep their phase. The largest gain was 1.05 eV a cell, or 70% of their mean solution energy."], "members": [{"member": "monoclinic (P2₁/c), (-111)", "note": "Its record lists doubts. With the dopants in the second layer, the O vacancy has ended at or partly at the top face, so the values there include its own segregation.", "r²SCAN+rVV10": -0.663, "r²SCAN": -0.592, "PBEsol": -0.571, "LDA": -0.649, "one-shot HSE06": -0.559}, {"member": "monoclinic (P2₁/c), (001)", "note": "Its record lists doubts. With the dopants in the second layer, the O vacancy has ended at or partly at the top face, so the values there include its own segregation. With the dopants in the middle, the bonds of a face's layer change by 0.45 Å, though the film passes our mark, so the values that count from it include that rearrangement.", "r²SCAN+rVV10": -0.718, "r²SCAN": -0.669, "PBEsol": -0.644, "LDA": -0.758, "one-shot HSE06": -0.647}, {"member": "polar orthorhombic (Pca2₁), (001), with 2 × (OH⁻ added on the polarisation's positive face and H⁺ added on its negative one)", "note": "Its record lists doubts. With the dopants in the middle, the bonds of a face's layer change by 0.49 Å, though the film passes our mark, so the values that count from it include that rearrangement. Its top is the polarisation's negative face.", "r²SCAN+rVV10": -0.389, "r²SCAN": -0.301, "PBEsol": -0.32, "LDA": -0.477, "one-shot HSE06": -0.275}, {"member": "polar orthorhombic (Pca2₁), (100)", "note": "Its record lists doubts. With the dopants in the second layer, the O vacancy has ended at or partly at the top face, so the values there include its own segregation. With the dopants in the middle, the bonds of a face's layer change by 0.35 Å, though the film passes our mark, so the values that count from it include that rearrangement.", "r²SCAN+rVV10": -0.548, "r²SCAN": -0.497, "PBEsol": -0.545, "LDA": -0.654, "one-shot HSE06": -0.504}, {"member": "tetragonal (P4₂/nmc), (101)", "note": "Its record lists doubts. With the dopants in the middle, the bonds of a face's layer change by 0.38 Å, though the film passes our mark, so the values that count from it include that rearrangement.", "r²SCAN+rVV10": -0.513, "r²SCAN": -0.492, "PBEsol": -0.466, "LDA": -0.482, "one-shot HSE06": -0.479}], "agreement": {"margin": 0.03, "all methods": {"on_each_member's_sign": {"agree": 5, "disagree": 0}, "on_each_pair's_order": {"agree": 7, "disagree": 0, "too_close_to_tell": 3}}, "r²SCAN against r²SCAN+rVV10": {"on_each_member's_sign": {"agree": 5, "disagree": 0}, "on_each_pair's_order": {"agree": 9, "disagree": 0, "too_close_to_tell": 1}, "mean_difference": 0.056, "mean_absolute_difference_as_percent_of_the_mean_size": 9.9, "mean_absolute_difference_in_changes_between_members_as_percent_of_their_mean_size": 19.3}, "PBEsol against r²SCAN+rVV10": {"on_each_member's_sign": {"agree": 5, "disagree": 0}, "on_each_pair's_order": {"agree": 9, "disagree": 0, "too_close_to_tell": 1}, "mean_difference": 0.057, "mean_absolute_difference_as_percent_of_the_mean_size": 10.1, "mean_absolute_difference_in_changes_between_members_as_percent_of_their_mean_size": 25.4}, "LDA against r²SCAN+rVV10": {"on_each_member's_sign": {"agree": 5, "disagree": 0}, "on_each_pair's_order": {"agree": 8, "disagree": 0, "too_close_to_tell": 2}, "mean_difference": -0.0378, "mean_absolute_difference_as_percent_of_the_mean_size": 9.9, "mean_absolute_difference_in_changes_between_members_as_percent_of_their_mean_size": 46.5}, "one-shot HSE06 against r²SCAN+rVV10": {"on_each_member's_sign": {"agree": 5, "disagree": 0}, "on_each_pair's_order": {"agree": 9, "disagree": 0, "too_close_to_tell": 1}, "mean_difference": 0.0734, "mean_absolute_difference_as_percent_of_the_mean_size": 13.0, "mean_absolute_difference_in_changes_between_members_as_percent_of_their_mean_size": 27.2}}}, {"quantity": "the segregation energy from the middle to the second layer, in eV for each atom of the first-named dopant", "methods_and_checks": ["Single points, in VASP unless another code is named, on r²SCAN+rVV10 structures that the learned potential PET-MAD searched, at 0 K with static nuclei. One-shot HSE06 is HSE06's energy and levels on r²SCAN+rVV10's orbitals, without self-consistency. Each member is in the lowest form that was found to keep its phase and its dopants' depth, and their sites in those needn't be alike. r²SCAN+rVV10's segregation energies, against 4 estimated from annealed surfaces (Y in ZrO2 and Al2O3, Ca in MgO and Mg in Al2O3): 143% off on average (our mark is 50%), and 3 are too large in size; 4 of 4 have the right sign. This missed our marks. Their trends across dopants, and the solution energies, are unchecked. A search with twice the effort, from another seed, found a lower form, by over 0.05 eV a cell, in 3 of 35 of the dopants' depths that keep their phase. The largest gain was 1.05 eV a cell, or 70% of their mean solution energy."], "members": [{"member": "monoclinic (P2₁/c), (-111)", "note": "Its record lists doubts. With the dopants in the second layer, the O vacancy has ended at or partly at the top face, so the values there include its own segregation.", "r²SCAN+rVV10": -0.366, "r²SCAN": -0.296, "PBEsol": -0.297, "LDA": -0.395, "one-shot HSE06": -0.291}, {"member": "monoclinic (P2₁/c), (001)", "note": "Its record lists doubts. With the dopants in the second layer, the O vacancy has ended at or partly at the top face, so the values there include its own segregation. With the dopants in the middle, the bonds of a face's layer change by 0.45 Å, though the film passes our mark, so the values that count from it include that rearrangement.", "r²SCAN+rVV10": -0.318, "r²SCAN": -0.296, "PBEsol": -0.264, "LDA": -0.316, "one-shot HSE06": -0.327}, {"member": "polar orthorhombic (Pca2₁), (100)", "note": "Its record lists doubts. With the dopants in the second layer, the O vacancy has ended at or partly at the top face, so the values there include its own segregation. With the dopants in the middle, the bonds of a face's layer change by 0.35 Å, though the film passes our mark, so the values that count from it include that rearrangement.", "r²SCAN+rVV10": -0.168, "r²SCAN": -0.131, "PBEsol": -0.194, "LDA": -0.247, "one-shot HSE06": -0.159}, {"member": "tetragonal (P4₂/nmc), (101)", "note": "Its record lists doubts. With the dopants in the middle, the bonds of a face's layer change by 0.38 Å, though the film passes our mark, so the values that count from it include that rearrangement.", "r²SCAN+rVV10": -0.475, "r²SCAN": -0.468, "PBEsol": -0.448, "LDA": -0.463, "one-shot HSE06": -0.471}], "agreement": {"margin": 0.03, "all methods": {"on_each_member's_sign": {"agree": 4, "disagree": 0}, "on_each_pair's_order": {"agree": 5, "disagree": 1}}, "r²SCAN against r²SCAN+rVV10": {"on_each_member's_sign": {"agree": 4, "disagree": 0}, "on_each_pair's_order": {"agree": 5, "disagree": 0, "too_close_to_tell": 1}, "mean_difference": 0.034, "mean_absolute_difference_as_percent_of_the_mean_size": 10.2, "mean_absolute_difference_in_changes_between_members_as_percent_of_their_mean_size": 21.1}, "PBEsol against r²SCAN+rVV10": {"on_each_member's_sign": {"agree": 4, "disagree": 0}, "on_each_pair's_order": {"agree": 6, "disagree": 0}, "mean_difference": 0.031, "mean_absolute_difference_as_percent_of_the_mean_size": 13.3, "mean_absolute_difference_in_changes_between_members_as_percent_of_their_mean_size": 32.2}, "LDA against r²SCAN+rVV10": {"on_each_member's_sign": {"agree": 4, "disagree": 0}, "on_each_pair's_order": {"agree": 6, "disagree": 0}, "mean_difference": -0.0235, "mean_absolute_difference_as_percent_of_the_mean_size": 9.2, "mean_absolute_difference_in_changes_between_members_as_percent_of_their_mean_size": 31.4}, "one-shot HSE06 against r²SCAN+rVV10": {"on_each_member's_sign": {"agree": 4, "disagree": 0}, "on_each_pair's_order": {"agree": 5, "disagree": 1}, "mean_difference": 0.0198, "mean_absolute_difference_as_percent_of_the_mean_size": 7.3, "mean_absolute_difference_in_changes_between_members_as_percent_of_their_mean_size": 26.5}}}, {"quantity": "the segregation energy from the second to the top layer, in eV for each atom of the first-named dopant", "methods_and_checks": ["Single points, in VASP unless another code is named, on r²SCAN+rVV10 structures that the learned potential PET-MAD searched, at 0 K with static nuclei. One-shot HSE06 is HSE06's energy and levels on r²SCAN+rVV10's orbitals, without self-consistency. Each member is in the lowest form that was found to keep its phase and its dopants' depth, and their sites in those needn't be alike. r²SCAN+rVV10's segregation energies, against 4 estimated from annealed surfaces (Y in ZrO2 and Al2O3, Ca in MgO and Mg in Al2O3): 143% off on average (our mark is 50%), and 3 are too large in size; 4 of 4 have the right sign. This missed our marks. Their trends across dopants, and the solution energies, are unchecked. A search with twice the effort, from another seed, found a lower form, by over 0.05 eV a cell, in 3 of 35 of the dopants' depths that keep their phase. The largest gain was 1.05 eV a cell, or 70% of their mean solution energy."], "members": [{"member": "monoclinic (P2₁/c), (-111)", "note": "Its record lists doubts. With the dopants in the second layer, the O vacancy has ended at or partly at the top face, so the values there include its own segregation.", "r²SCAN+rVV10": -0.297, "r²SCAN": -0.296, "PBEsol": -0.274, "LDA": -0.254, "one-shot HSE06": -0.268}, {"member": "monoclinic (P2₁/c), (001)", "note": "Its record lists doubts. With the dopants in the second layer, the O vacancy has ended at or partly at the top face, so the values there include its own segregation. With the dopants in the middle, the bonds of a face's layer change by 0.45 Å, though the film passes our mark, so the values that count from it include that rearrangement.", "r²SCAN+rVV10": -0.4, "r²SCAN": -0.373, "PBEsol": -0.381, "LDA": -0.442, "one-shot HSE06": -0.32}, {"member": "polar orthorhombic (Pca2₁), (100)", "note": "Its record lists doubts. With the dopants in the second layer, the O vacancy has ended at or partly at the top face, so the values there include its own segregation. With the dopants in the middle, the bonds of a face's layer change by 0.35 Å, though the film passes our mark, so the values that count from it include that rearrangement.", "r²SCAN+rVV10": -0.38, "r²SCAN": -0.367, "PBEsol": -0.351, "LDA": -0.407, "one-shot HSE06": -0.346}, {"member": "tetragonal (P4₂/nmc), (101)", "note": "Its record lists doubts. With the dopants in the middle, the bonds of a face's layer change by 0.38 Å, though the film passes our mark, so the values that count from it include that rearrangement.", "r²SCAN+rVV10": -0.038, "r²SCAN": -0.024, "PBEsol": -0.018, "LDA": -0.019, "one-shot HSE06": -0.008}], "agreement": {"margin": 0.03, "all methods": {"on_each_member's_sign": {"agree": 3, "disagree": 0, "too_close_to_tell": 1}, "on_each_pair's_order": {"agree": 5, "disagree": 0, "too_close_to_tell": 1}}, "r²SCAN against r²SCAN+rVV10": {"on_each_member's_sign": {"agree": 3, "disagree": 0, "too_close_to_tell": 1}, "on_each_pair's_order": {"agree": 5, "disagree": 0, "too_close_to_tell": 1}, "mean_difference": 0.0138, "mean_absolute_difference_as_percent_of_the_mean_size": 4.9, "mean_absolute_difference_in_changes_between_members_as_percent_of_their_mean_size": 6.8}, "PBEsol against r²SCAN+rVV10": {"on_each_member's_sign": {"agree": 3, "disagree": 0, "too_close_to_tell": 1}, "on_each_pair's_order": {"agree": 5, "disagree": 0, "too_close_to_tell": 1}, "mean_difference": 0.0228, "mean_absolute_difference_as_percent_of_the_mean_size": 8.2, "mean_absolute_difference_in_changes_between_members_as_percent_of_their_mean_size": 2.8}, "LDA against r²SCAN+rVV10": {"on_each_member's_sign": {"agree": 3, "disagree": 0, "too_close_to_tell": 1}, "on_each_pair's_order": {"agree": 5, "disagree": 0, "too_close_to_tell": 1}, "mean_difference": -0.00175, "mean_absolute_difference_as_percent_of_the_mean_size": 11.7, "mean_absolute_difference_in_changes_between_members_as_percent_of_their_mean_size": 25.7}, "one-shot HSE06 against r²SCAN+rVV10": {"on_each_member's_sign": {"agree": 3, "disagree": 0, "too_close_to_tell": 1}, "on_each_pair's_order": {"agree": 5, "disagree": 0, "too_close_to_tell": 1}, "mean_difference": 0.0433, "mean_absolute_difference_as_percent_of_the_mean_size": 15.5, "mean_absolute_difference_in_changes_between_members_as_percent_of_their_mean_size": 13.4}}}, {"quantity": "the solution energy in the middle, against the dopants' and the host's own compounds, in eV for each atom of the first-named dopant", "methods_and_checks": ["Single points, in VASP unless another code is named, on r²SCAN+rVV10 structures that the learned potential PET-MAD searched, at 0 K with static nuclei. One-shot HSE06 is HSE06's energy and levels on r²SCAN+rVV10's orbitals, without self-consistency. Each member is in the lowest form that was found to keep its phase and its dopants' depth, and their sites in those needn't be alike. r²SCAN+rVV10's segregation energies, against 4 estimated from annealed surfaces (Y in ZrO2 and Al2O3, Ca in MgO and Mg in Al2O3): 143% off on average (our mark is 50%), and 3 are too large in size; 4 of 4 have the right sign. This missed our marks. Their trends across dopants, and the solution energies, are unchecked. A search with twice the effort, from another seed, found a lower form, by over 0.05 eV a cell, in 3 of 35 of the dopants' depths that keep their phase. The largest gain was 1.05 eV a cell, or 70% of their mean solution energy."], "members": [{"member": "monoclinic (P2₁/c), (-111)", "note": "Its record lists doubts. With the dopants in the second layer, the O vacancy has ended at or partly at the top face, so the values there include its own segregation.", "r²SCAN+rVV10": 0.801, "r²SCAN": 0.741, "PBEsol": 0.716, "LDA": 0.802, "one-shot HSE06": 0.723}, {"member": "monoclinic (P2₁/c), (001)", "note": "Its record lists doubts. With the dopants in the second layer, the O vacancy has ended at or partly at the top face, so the values there include its own segregation. With the dopants in the middle, the bonds of a face's layer change by 0.45 Å, though the film passes our mark, so the values that count from it include that rearrangement.", "r²SCAN+rVV10": 0.679, "r²SCAN": 0.655, "PBEsol": 0.607, "LDA": 0.658, "one-shot HSE06": 0.665}, {"member": "polar orthorhombic (Pca2₁), (001), with 2 × (OH⁻ added on the polarisation's positive face and H⁺ added on its negative one)", "note": "Its record lists doubts. With the dopants in the middle, the bonds of a face's layer change by 0.49 Å, though the film passes our mark, so the values that count from it include that rearrangement. Its top is the polarisation's negative face.", "r²SCAN+rVV10": 0.21, "r²SCAN": 0.15, "PBEsol": 0.128, "LDA": 0.222, "one-shot HSE06": 0.116}, {"member": "polar orthorhombic (Pca2₁), (100)", "note": "Its record lists doubts. With the dopants in the second layer, the O vacancy has ended at or partly at the top face, so the values there include its own segregation. With the dopants in the middle, the bonds of a face's layer change by 0.35 Å, though the film passes our mark, so the values that count from it include that rearrangement.", "r²SCAN+rVV10": 0.616, "r²SCAN": 0.586, "PBEsol": 0.505, "LDA": 0.515, "one-shot HSE06": 0.558}, {"member": "tetragonal (P4₂/nmc), (101)", "note": "Its record lists doubts. With the dopants in the middle, the bonds of a face's layer change by 0.38 Å, though the film passes our mark, so the values that count from it include that rearrangement.", "r²SCAN+rVV10": 0.521, "r²SCAN": 0.466, "PBEsol": 0.449, "LDA": 0.555, "one-shot HSE06": 0.421}], "agreement": {"margin": 0.03, "all methods": {"on_each_member's_sign": {"agree": 5, "disagree": 0}, "on_each_pair's_order": {"agree": 9, "disagree": 1}}, "r²SCAN against r²SCAN+rVV10": {"on_each_member's_sign": {"agree": 5, "disagree": 0}, "on_each_pair's_order": {"agree": 10, "disagree": 0}, "mean_difference": -0.0458, "mean_absolute_difference_as_percent_of_the_mean_size": 8.1, "mean_absolute_difference_in_changes_between_members_as_percent_of_their_mean_size": 7.6}, "PBEsol against r²SCAN+rVV10": {"on_each_member's_sign": {"agree": 5, "disagree": 0}, "on_each_pair's_order": {"agree": 10, "disagree": 0}, "mean_difference": -0.0844, "mean_absolute_difference_as_percent_of_the_mean_size": 14.9, "mean_absolute_difference_in_changes_between_members_as_percent_of_their_mean_size": 6.8}, "LDA against r²SCAN+rVV10": {"on_each_member's_sign": {"agree": 5, "disagree": 0}, "on_each_pair's_order": {"agree": 9, "disagree": 1}, "mean_difference": -0.015, "mean_absolute_difference_as_percent_of_the_mean_size": 6.0, "mean_absolute_difference_in_changes_between_members_as_percent_of_their_mean_size": 22.6}, "one-shot HSE06 against r²SCAN+rVV10": {"on_each_member's_sign": {"agree": 5, "disagree": 0}, "on_each_pair's_order": {"agree": 10, "disagree": 0}, "mean_difference": -0.0688, "mean_absolute_difference_as_percent_of_the_mean_size": 12.2, "mean_absolute_difference_in_changes_between_members_as_percent_of_their_mean_size": 15.5}}}, {"quantity": "the solution energy in the top layer, against the dopants' and the host's own compounds, in eV for each atom of the first-named dopant", "methods_and_checks": ["Single points, in VASP unless another code is named, on r²SCAN+rVV10 structures that the learned potential PET-MAD searched, at 0 K with static nuclei. One-shot HSE06 is HSE06's energy and levels on r²SCAN+rVV10's orbitals, without self-consistency. Each member is in the lowest form that was found to keep its phase and its dopants' depth, and their sites in those needn't be alike. r²SCAN+rVV10's segregation energies, against 4 estimated from annealed surfaces (Y in ZrO2 and Al2O3, Ca in MgO and Mg in Al2O3): 143% off on average (our mark is 50%), and 3 are too large in size; 4 of 4 have the right sign. This missed our marks. Their trends across dopants, and the solution energies, are unchecked. A search with twice the effort, from another seed, found a lower form, by over 0.05 eV a cell, in 3 of 35 of the dopants' depths that keep their phase. The largest gain was 1.05 eV a cell, or 70% of their mean solution energy."], "members": [{"member": "monoclinic (P2₁/c), (-111)", "note": "Its record lists doubts. With the dopants in the second layer, the O vacancy has ended at or partly at the top face, so the values there include its own segregation.", "r²SCAN+rVV10": 0.138, "r²SCAN": 0.149, "PBEsol": 0.145, "LDA": 0.153, "one-shot HSE06": 0.164}, {"member": "monoclinic (P2₁/c), (001)", "note": "Its record lists doubts. With the dopants in the second layer, the O vacancy has ended at or partly at the top face, so the values there include its own segregation. With the dopants in the middle, the bonds of a face's layer change by 0.45 Å, though the film passes our mark, so the values that count from it include that rearrangement.", "r²SCAN+rVV10": -0.039, "r²SCAN": -0.014, "PBEsol": -0.037, "LDA": -0.1, "one-shot HSE06": 0.018}, {"member": "polar orthorhombic (Pca2₁), (001), with 2 × (OH⁻ added on the polarisation's positive face and H⁺ added on its negative one)", "note": "Its record lists doubts. With the dopants in the middle, the bonds of a face's layer change by 0.49 Å, though the film passes our mark, so the values that count from it include that rearrangement. Its top is the polarisation's negative face.", "r²SCAN+rVV10": -0.179, "r²SCAN": -0.15, "PBEsol": -0.192, "LDA": -0.256, "one-shot HSE06": -0.158}, {"member": "polar orthorhombic (Pca2₁), (100)", "note": "Its record lists doubts. With the dopants in the second layer, the O vacancy has ended at or partly at the top face, so the values there include its own segregation. With the dopants in the middle, the bonds of a face's layer change by 0.35 Å, though the film passes our mark, so the values that count from it include that rearrangement.", "r²SCAN+rVV10": 0.068, "r²SCAN": 0.089, "PBEsol": -0.04, "LDA": -0.139, "one-shot HSE06": 0.054}, {"member": "tetragonal (P4₂/nmc), (101)", "note": "Its record lists doubts. With the dopants in the middle, the bonds of a face's layer change by 0.38 Å, though the film passes our mark, so the values that count from it include that rearrangement.", "r²SCAN+rVV10": 0.009, "r²SCAN": -0.026, "PBEsol": -0.016, "LDA": 0.072, "one-shot HSE06": -0.058}], "agreement": {"margin": 0.03, "all methods": {"on_each_member's_sign": {"agree": 2, "disagree": 2, "too_close_to_tell": 1}, "on_each_pair's_order": {"agree": 7, "disagree": 3}}, "r²SCAN against r²SCAN+rVV10": {"on_each_member's_sign": {"agree": 3, "disagree": 0, "too_close_to_tell": 2}, "on_each_pair's_order": {"agree": 9, "disagree": 0, "too_close_to_tell": 1}, "mean_difference": 0.0102, "mean_absolute_difference_as_percent_of_the_mean_size": 27.9, "mean_absolute_difference_in_changes_between_members_as_percent_of_their_mean_size": 19.2}, "PBEsol against r²SCAN+rVV10": {"on_each_member's_sign": {"agree": 3, "disagree": 1, "too_close_to_tell": 1}, "on_each_pair's_order": {"agree": 7, "disagree": 0, "too_close_to_tell": 3}, "mean_difference": -0.0274, "mean_absolute_difference_as_percent_of_the_mean_size": 35.8, "mean_absolute_difference_in_changes_between_members_as_percent_of_their_mean_size": 34.7}, "LDA against r²SCAN+rVV10": {"on_each_member's_sign": {"agree": 3, "disagree": 1, "too_close_to_tell": 1}, "on_each_pair's_order": {"agree": 8, "disagree": 2}, "mean_difference": -0.0534, "mean_absolute_difference_as_percent_of_the_mean_size": 97.7, "mean_absolute_difference_in_changes_between_members_as_percent_of_their_mean_size": 85.3}, "one-shot HSE06 against r²SCAN+rVV10": {"on_each_member's_sign": {"agree": 3, "disagree": 0, "too_close_to_tell": 2}, "on_each_pair's_order": {"agree": 9, "disagree": 1}, "mean_difference": 0.0046, "mean_absolute_difference_as_percent_of_the_mean_size": 42.7, "mean_absolute_difference_in_changes_between_members_as_percent_of_their_mean_size": 38.9}}}, {"quantity": "the change in the top's vacuum level over the bottom's, with the dopants in the top layer, in eV", "methods_and_checks": [{"for": ["monoclinic (P2₁/c), (-111)", "monoclinic (P2₁/c), (001)", "polar orthorhombic (Pca2₁), (100)", "tetragonal (P4₂/nmc), (101)"], "about": "Single points, in VASP unless another code is named, on r²SCAN+rVV10 structures that the learned potential PET-MAD searched, at 0 K with static nuclei. One-shot HSE06 is HSE06's energy and levels on r²SCAN+rVV10's orbitals, without self-consistency. Each member is in the lowest form that was found to keep its phase and its dopants' depth, and their sites in those needn't be alike. It hasn't been checked against measurements. A search with twice the effort, from another seed, found a lower form, by over 0.05 eV a cell, in 3 of 35 of the dopants' depths that keep their phase. The largest gain was 1.05 eV a cell, or 70% of their mean solution energy. A doped film often has several nearly tied forms, and which is lowest can change the vacuum's step by 1 eV, or as much as its whole size."}, {"for": ["polar orthorhombic (Pca2₁), (001), with 2 × (OH⁻ added on the polarisation's positive face and H⁺ added on its negative one)"], "about": "Single points, in VASP unless another code is named, on r²SCAN+rVV10 structures that the learned potential PET-MAD searched, at 0 K with static nuclei. One-shot HSE06 is HSE06's energy and levels on r²SCAN+rVV10's orbitals, without self-consistency. Each member is in the lowest form that was found to keep its phase and its dopants' depth, and their sites in those needn't be alike. It hasn't been checked against measurements. A search with twice the effort, from another seed, found a lower form, by over 0.05 eV a cell, in 3 of 35 of the dopants' depths that keep their phase. The largest gain was 1.05 eV a cell, or 70% of their mean solution energy. With hydrogen on the faces, the levels depend on which of several nearly tied arrangements is lowest. In 33 of our first 94 watered films with several forms, those within 0.1 eV of each other differed by over 0.5 eV in the vacuum's step, and by up to 1.9 eV, or 30% of an ionisation energy. A doped film often has several nearly tied forms, and which is lowest can change the vacuum's step by 1 eV, or as much as its whole size."}], "members": [{"member": "monoclinic (P2₁/c), (-111)", "note": "Its record lists doubts. With the dopants in the second layer, the O vacancy has ended at or partly at the top face, so the values there include its own segregation."}, {"member": "monoclinic (P2₁/c), (001)", "note": "Its record lists doubts. With the dopants in the second layer, the O vacancy has ended at or partly at the top face, so the values there include its own segregation. With the dopants in the middle, the bonds of a face's layer change by 0.45 Å, though the film passes our mark, so the values that count from it include that rearrangement. "}, {"member": "polar orthorhombic (Pca2₁), (001), with 2 × (OH⁻ added on the polarisation's positive face and H⁺ added on its negative one)", "note": "Its record lists doubts. With the dopants in the middle, the bonds of a face's layer change by 0.49 Å, though the film passes our mark, so the values that count from it include that rearrangement. Its top is the polarisation's negative face.", "r²SCAN+rVV10": -0.04, "r²SCAN": -0.05, "PBEsol": -0.04, "LDA": -0.02}, {"member": "polar orthorhombic (Pca2₁), (100)", "note": "Its record lists doubts. With the dopants in the second layer, the O vacancy has ended at or partly at the top face, so the values there include its own segregation. With the dopants in the middle, the bonds of a face's layer change by 0.35 Å, though the film passes our mark, so the values that count from it include that rearrangement.", "r²SCAN+rVV10": -0.27, "r²SCAN": -0.28, "PBEsol": -0.28, "LDA": -0.27}, {"member": "tetragonal (P4₂/nmc), (101)", "note": "Its record lists doubts. With the dopants in the middle, the bonds of a face's layer change by 0.38 Å, though the film passes our mark, so the values that count from it include that rearrangement.", "r²SCAN+rVV10": -0.21, "r²SCAN": -0.2, "PBEsol": -0.22, "LDA": -0.21}]}]}